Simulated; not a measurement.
{"formula": "UNiAs2", "space_group": "P4/nmm", "property": "plasma frequency and Fermi velocity", "method": {"name": "r²SCAN", "program": "The DFT code and BoltzTraP2 26.3.1", "known_error": "In our tests on 28 metals, its plasma frequencies missed the measured ones by 13% in the median and were mostly too high, most of all in the magnets Fe and FeSn, at 1.7 and 2.6 times the measured."}, "notes": ["BoltzTraP2 interpolated the bands from 628 irreducible k-points. The sums over the Fermi surface are at 300 K, without spin–orbit coupling. The plasma frequency is Drude's, unscreened. All electrons are taken to have one mean free path λ, which isn't calculated. Correlations that make electrons heavier are left out.", "In reality an actinide's 5f bands are much changed by spin–orbit coupling and by correlation, which are left out, so these figures are only a rough guide wherever those bands reach the Fermi level.", "These are the figures of the magnetic order that is given, and can change much with that order.", "The remaining notes are on the crystal's structure and ground state.", "A partly filled 5f shell has several states in r²SCAN, and a calculation can end in one that is up to 0.1 eV per atom above the lowest, with another gap and another ranking of the magnetic orders. In our tests, r²SCAN's volumes for metals with moments on uranium ran from 4% too small to 7% too large.", "DFT can miss strong correlation in the 5f bands of uranium, so the real states at the Fermi level may be quite different.", "r²SCAN can give a metal moments that are too large, or that the real one lacks, and can choose the wrong order."], "caution": "The crystal's structure or ground state is in some doubt; see the notes after the results.", "values": {"plasma_frequency_eV": 2.51, "rms_fermi_velocity_1e5_m_per_s": 2.88, "resistivity_times_mean_free_path_1e-16_ohm_m2": 26.1, "lowest_plasma_frequency_eV": 1.44, "highest_plasma_frequency_eV": 2.9, "resistivity_times_mean_free_path_along_best_axis_1e-16_ohm_m2": 20.5, "resistivity_times_mean_free_path_along_worst_axis_1e-16_ohm_m2": 58.0}, "structure": {"origin_choice": 2, "cell": {"a": 3.963, "c": 9.308}, "sites": [["U", "2c", 0.25, 0.25, 0.2538], ["Ni", "2a", 0.75, 0.25, 0], ["As", "2b", 0.75, 0.25, 0.5], ["As", "2c", 0.25, 0.25, 0.8545]], "relaxed_in": "r²SCAN", "starting_structure": "a calculated one from the Materials Project"}, "ground_state": {"method": "r²SCAN", "program": "dft", "energy_above_hull_meV_per_atom": 20, "magnetic_order": "antiferromagnetic"}, "notes_on_the_results": {"notes": ["The plasma frequency is 2.90 eV in the ab plane and 1.44 along c, with a root mean square of 2.51. On their own k-mesh, these sums have 0.53 states per eV and atom at the Fermi level.", "The resistivity times λ is 20.5 × 10⁻¹⁶ Ω m² in the ab plane and 58.0 along c, with a harmonic mean of 26.1.", "The remaining notes are on the crystal's structure and ground state.", "The ground state's moments on uranium are the spins alone, without the orbital moments that spin–orbit coupling brings. The real moments on uranium, and their order, may be quite different, and in many such metals they vanish.", "A distortion to a lower symmetry strains the crystal by up to 0.5%, which is averaged out in the structure that is given."]}, "run_times": {"this_property": ["r²SCAN single point with band energies, 5 runs (8 atoms, 600 k-points, spin-polarised): from 1.9 min (bands at 320 k-points) to 2.6 min (bands at 628 k-points) on 16 vCPUs (AMD EPYC), summing to 11 min.", "BoltzTraP2, band interpolation and Boltzmann transport, 3 runs (8 atoms, 12 bands): from 4 s (100 irreducible k-points) to 9 s (628 irreducible k-points) on 4 vCPUs (AMD EPYC), summing to 18 s.", "Together these used 3.1 vCPU-hours."]}}